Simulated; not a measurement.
{"formula": "C14H28MnN6O4S2", "space_group": "P-1", "property": "magnetic ordering temperature, exchange couplings and magnons", "method": {"name": "r²SCAN+rVV10 fit to collinear orders' energies, with a classical Monte Carlo", "program": "The DFT code and UppASD 6.0.2", "known_error": "On insulators in our tests, it came within a quarter of the measured ordering temperature for 8 of 17, and was mostly too high."}, "notes": ["These values belong to the calculated collinear order, which may well not be the real one, and another order would have others.", "The couplings are from the energies of collinear orders, with the relaxed crystal held. 14 runs were made, in cells of up to 110 atoms. The k-meshes have 12 points.", "The Curie–Weiss temperature is much rougher than an ordering temperature, and can have the wrong sign where couplings compete.", "With the same couplings, quantum spins S would have mean-field and Curie–Weiss temperatures (S + 1)/S times as large as these classical ones.", "For Cr, Mn, Fe and Ni, r²SCAN's couplings are about 1.2 to 2.2 times too strong (judging by Alaei et al., arXiv:2504.15764). Classical spins order too low, which partly hides that in the temperature.", "The remaining notes are on the crystal's structure and ground state.", "Without a U, the gap in r²SCAN+rVV10 of a compound with moments on an open d shell can be several times too narrow.", "r²SCAN+rVV10 can choose the wrong magnetic order, or give one to a crystal that really has none."], "caution": "Some of these results are doubtful; see the notes after them.", "values": {"curie_temperature_K": null}, "structure": {"cell": {"a": 6.981, "b": 9.315, "c": 9.637, "alpha": 80.36, "beta": 66.6, "gamma": 63.79}, "sites": [["N", "2i", 0.2314, 0.8562, 0.379], ["N", "2i", 0.2532, 0.3719, 0.8924], ["N", "2i", 0.2953, 0.8478, 0.8227], ["H", "2i", 0.0425, 0.4447, 0.7657], ["H", "2i", 0.0638, 0.7145, 0.5134], ["H", "2i", 0.0476, 0.7987, 0.2946], ["H", "2i", 0.1161, 0.5936, 0.7981], ["H", "2i", 0.3212, 0.438, 0.6648], ["H", "2i", 0.3377, 0.6652, 0.5195], ["H", "2i", 0.2783, 0.1816, 0.0358], ["H", "2i", 0.1, 0.8381, 0.6146], ["H", "2i", 0.2878, 0.0222, 0.4616], ["H", "2i", 0.2753, 0.5383, -0.0008], ["H", "2i", 0.5289, 0.4289, 0.8492], ["H", "2i", 0.5376, 0.8507, 0.3734], ["H", "2i", 0.4008, 1.0015, 0.2615], ["H", "2i", 0.5539, 0.6669, -0.0249], ["Mn", "1a", 0, 0, 0], ["C", "2i", 0.1542, 0.8649, 0.2705], ["C", "2i", 0.178, 0.4672, 0.7734], ["C", "2i", 0.1796, 0.7629, 0.5141], ["C", "2i", 0.2077, 0.2454, 0.9485], ["C", "2i", 0.373, 0.9375, 0.3676], ["C", "2i", 0.3835, 0.4203, 0.9454], ["C", "2i", 0.4649, 0.7556, 0.7365], ["O", "2i", 0.0944, 0.2003, 0.9077], ["O", "2i", 0.1956, 0.9403, 0.1508], ["S", "2i", 0.3012, 0.3729, 0.3805]], "relaxed_in": "r²SCAN+rVV10", "starting_structure": "a measured one from the Crystallography Open Database"}, "ground_state": {"method": "r²SCAN+rVV10", "program": "dft", "energy_above_hull_meV_per_atom": 161, "magnetic_order": "ferromagnetic", "kind_of_order_is_decided_in_this_method": false}, "notes_on_the_results": {"notes": ["The fit is too poor for any of the figures below to be given as a value. Such a misfit comes from couplings of more than two spins, from orbitals that are filled differently in different orders, or from longer couplings than could be fitted.", "They are fitted to E = −Σ J e·e over pairs of unit vectors, so a positive J favours parallel spins. There are 4 couplings, out to 9.4 Å, which take in those of longer bonds. Of the couplings, 2 are too small to tell from none, and taken as none. The fit misses the energies by 0.01 meV per spin, where those energies span 0.06 meV per spin. The spins are Mn 5.0 μB, by the orders' net moments.", "The chief couplings in meV, each with the first atom's number of such neighbours: Mn–Mn −0.01 (2 at 8.84 Å), −0.01 (2 at 9.32 Å).", "All of one atom's couplings add up to: Mn −0.05 meV.", "Cooled in UppASD, the model ends in a spiral or canted state, 0.05 meV per spin below this order. In that state the Mn–Mn pairs at 8.84 Å that are parallel in this order have a mean cosine of −1.00, and the Mn–Mn pairs at 9.32 Å that are parallel in this order have a mean cosine of −1.00.", "In a classical Monte Carlo (UppASD) the cooled state orders at 0.08 K, against 0.19 K in mean field. That state isn't the collinear order that was calculated. In one direction its order has next to no stiffness, since its layers or chains are hardly coupled or since couplings cancel, and a lone layer or chain of such spins never quite orders. So the Monte Carlo's figure is only an estimate: the temperature at which the order spreads across the finite sample that was simulated, or across one of its layers. Whether and where the real crystal orders would depend on its anisotropy and on quantum fluctuations, which are left out. The Curie–Weiss temperature is −0.19 K for these classical spins.", "The remaining notes are on the crystal's structure and ground state.", "Its volume ends 11% smaller than in the measured structure from which it began. The calculation leaves out thermal and zero-point expansion.", "The magnetic order is undecided, since the lowest states are too close to rank with confidence.", "The gap depends on the order: in r²SCAN+rVV10 and on the same k-points, another state, with opposed spins and no net moment, has a gap that is 0.06 eV wider."]}, "run_times": {"this_property": ["r²SCAN+rVV10 single point, 14 runs (110 atoms, 12 k-points, spin-polarised): 20 to 70 s each on 16 vCPUs (Intel Xeon), summing to 6.7 min.", "UppASD, classical Heisenberg Monte Carlo temperature scan with the model's ground state (1 spin and 2 couplings per cell, supercells of some thousands of spins): 57 s on 16 vCPUs (AMD EPYC).", "Together these used 2.0 vCPU-hours."]}}